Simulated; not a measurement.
{"series": "Groups on a site of Se, in monolayer GaSe", "what_changes": "what is put in", "about": "These values are gathered from the members' own records, and the series may have further members that aren't given here. A pair of members is compared in the methods that have both. The methods disagree on it if two put it in opposite orders, each by more than any stated margin, and it's otherwise too close to tell if one is within that margin. Signs are counted likewise. A percentage is null where the mean size is within the margin. Agreement between methods doesn't show that they're right.", "quantities": [{"quantity": "the neutral defect's formation energy, with every element from its own phase, in eV", "methods_and_checks": ["Plane-wave DFT, of single defects or pairs in free-standing monolayers, in cells of 72 to 252 sites at Γ, with no spin–orbit coupling. Each charge's lowest shape and spin was searched for, and charged cells are corrected to a lone defect. HSE06, r²SCAN+rVV10 and rev-vdW-DF2 are relaxed on their own lattices. The screened hybrid, whose exact exchange follows the sheet's screening, is a single point on HSE06's structure. X_Y is X on a site of Y, v a vacancy, ad an adatom and i an interstitial. The levels missed their lab check, by about 15% of the gap against 12 that were measured on substrates, and ordered those no better than chance. HSE06's type of doping was right in 24 of 26 cases. No formation energy was checked against a measurement."], "members": [{"member": "CH_Se", "HSE06": 3.16, "r²SCAN+rVV10": 2.94, "rev-vdW-DF2": 2.78}, {"member": "NH_Se", "HSE06": 0.51, "r²SCAN+rVV10": 0.23}, {"member": "OH_Se", "HSE06": -0.18, "r²SCAN+rVV10": -0.41, "rev-vdW-DF2": -0.54}, {"member": "CN_Se", "HSE06": 3.58, "r²SCAN+rVV10": 3.3, "rev-vdW-DF2": 3.11}, {"member": "CO_Se", "HSE06": 1.7, "r²SCAN+rVV10": 1.48, "rev-vdW-DF2": 1.22}, {"member": "N₂_Se", "note": "At the charge 0 the same atoms were 0.7 eV lower as another defect, in HSE06, which isn't counted.", "HSE06": 3.68, "r²SCAN+rVV10": 3.27, "rev-vdW-DF2": 2.99}, {"member": "NO_Se", "HSE06": 0.36, "r²SCAN+rVV10": -0.33}, {"member": "O₂_Se", "HSE06": -3.42, "r²SCAN+rVV10": -3.98, "rev-vdW-DF2": -3.85}, {"member": "SH_Se", "HSE06": 1.55, "r²SCAN+rVV10": 1.36, "rev-vdW-DF2": 1.34}]}, {"quantity": "the (+1/0) level, in eV above the middle of each method's own gap", "methods_and_checks": ["Plane-wave DFT, of single defects or pairs in free-standing monolayers, in cells of 72 to 252 sites at Γ, with no spin–orbit coupling. Each charge's lowest shape and spin was searched for, and charged cells are corrected to a lone defect. HSE06, r²SCAN+rVV10 and rev-vdW-DF2 are relaxed on their own lattices. The screened hybrid, whose exact exchange follows the sheet's screening, is a single point on HSE06's structure. X_Y is X on a site of Y, v a vacancy, ad an adatom and i an interstitial. The levels missed their lab check, by about 15% of the gap against 12 that were measured on substrates, and ordered those no better than chance. HSE06's type of doping was right in 24 of 26 cases. No formation energy was checked against a measurement."], "members": [{"member": "CH_Se", "note": "HSE06's gap is 2.85 eV.", "HSE06": -1.04, "screened hybrid": -1.21, "r²SCAN+rVV10": -1.43, "rev-vdW-DF2": -1.12}, {"member": "NH_Se", "note": "No such level was found in or near the gap."}, {"member": "OH_Se", "note": "HSE06's gap is 2.85 eV.", "HSE06": 0.21, "screened hybrid": 0.11, "r²SCAN+rVV10": 0.1, "rev-vdW-DF2": 0.34}, {"member": "CN_Se", "note": "HSE06's gap is 2.85 eV. At the charge +1, r²SCAN+rVV10 has another shape or spin than HSE06, and rev-vdW-DF2 starts from that.", "HSE06": -0.19, "screened hybrid": -0.29, "r²SCAN+rVV10": -0.4, "rev-vdW-DF2": -0.11}, {"member": "CO_Se", "note": "HSE06's gap is 2.85 eV.", "HSE06": -1.07, "screened hybrid": -1.11, "r²SCAN+rVV10": -1.14, "rev-vdW-DF2": -0.86}, {"member": "N₂_Se", "note": "HSE06's gap is 2.85 eV. At the charge +1 the same atoms were 0.2 eV lower as another defect, in HSE06, which isn't counted. At the charge 0 the same atoms were 0.7 eV lower as another defect, in HSE06, which isn't counted.", "HSE06": -0.52, "screened hybrid": -0.55, "r²SCAN+rVV10": -0.67, "rev-vdW-DF2": -0.48}, {"member": "NO_Se", "note": "HSE06's gap is 2.85 eV. In HSE06 and the screened hybrid the perfect sheet's own level for trapped holes is deeper than this one or within 0.2 eV of it, so in this step the defect holds them little better, if at all.", "HSE06": -1.58, "screened hybrid": -1.61, "r²SCAN+rVV10": -1.54, "rev-vdW-DF2": -1.14}, {"member": "O₂_Se", "note": "No such level was found in or near the gap."}, {"member": "SH_Se", "note": "HSE06's gap is 2.85 eV. In HSE06 the charge 0 is never the lowest (negative U).", "HSE06": 0.5, "screened hybrid": 0.42, "r²SCAN+rVV10": 0.24, "rev-vdW-DF2": 0.45}], "agreement": {"margin": 0.1, "all methods": {"on_each_member's_sign": {"agree": 6, "disagree": 0, "too_close_to_tell": 1}, "on_each_pair's_order": {"agree": 19, "disagree": 0, "too_close_to_tell": 2}}, "screened hybrid against HSE06": {"on_each_member's_sign": {"agree": 7, "disagree": 0}, "on_each_pair's_order": {"agree": 20, "disagree": 0, "too_close_to_tell": 1}, "mean_difference": -0.0786, "mean_absolute_difference_as_percent_of_the_mean_size": 10.8, "mean_absolute_difference_in_changes_between_members_as_percent_of_their_mean_size": 6.4}, "r²SCAN+rVV10 against HSE06": {"on_each_member's_sign": {"agree": 6, "disagree": 0, "too_close_to_tell": 1}, "on_each_pair's_order": {"agree": 20, "disagree": 0, "too_close_to_tell": 1}, "mean_difference": -0.164, "mean_absolute_difference_as_percent_of_the_mean_size": 24.1, "mean_absolute_difference_in_changes_between_members_as_percent_of_their_mean_size": 18.3}, "rev-vdW-DF2 against HSE06": {"on_each_member's_sign": {"agree": 7, "disagree": 0}, "on_each_pair's_order": {"agree": 19, "disagree": 0, "too_close_to_tell": 2}, "mean_difference": 0.11, "mean_absolute_difference_as_percent_of_the_mean_size": 20.2, "mean_absolute_difference_in_changes_between_members_as_percent_of_their_mean_size": 22.5}}}, {"quantity": "the (0/-1) level, in eV above the middle of each method's own gap", "methods_and_checks": ["Plane-wave DFT, of single defects or pairs in free-standing monolayers, in cells of 72 to 252 sites at Γ, with no spin–orbit coupling. Each charge's lowest shape and spin was searched for, and charged cells are corrected to a lone defect. HSE06, r²SCAN+rVV10 and rev-vdW-DF2 are relaxed on their own lattices. The screened hybrid, whose exact exchange follows the sheet's screening, is a single point on HSE06's structure. X_Y is X on a site of Y, v a vacancy, ad an adatom and i an interstitial. The levels missed their lab check, by about 15% of the gap against 12 that were measured on substrates, and ordered those no better than chance. HSE06's type of doping was right in 24 of 26 cases. No formation energy was checked against a measurement."], "members": [{"member": "CH_Se", "note": "HSE06's gap is 2.85 eV.", "HSE06": -0.71, "screened hybrid": -0.71, "r²SCAN+rVV10": -0.74, "rev-vdW-DF2": -0.42}, {"member": "NH_Se", "note": "No such level was found in or near the gap."}, {"member": "OH_Se", "note": "HSE06's gap is 2.85 eV. At the charge -1, r²SCAN+rVV10 has another shape or spin than HSE06, and rev-vdW-DF2 starts from that. In that shape the group has parted.", "HSE06": 0.5, "screened hybrid": 0.52}, {"member": "CN_Se", "note": "HSE06's gap is 2.85 eV.", "HSE06": 0.97, "screened hybrid": 0.99, "r²SCAN+rVV10": 0.84, "rev-vdW-DF2": 0.89}, {"member": "CO_Se", "note": "HSE06's gap is 2.85 eV. At the charge -1, r²SCAN+rVV10 has another shape or spin than HSE06, and rev-vdW-DF2 starts from that.", "HSE06": 1.0, "screened hybrid": 0.9, "r²SCAN+rVV10": 0.73, "rev-vdW-DF2": 0.86}, {"member": "N₂_Se", "note": "HSE06's gap is 2.85 eV. In HSE06 at the charge -1 the group has parted, so this level includes breaking its bond. At the charge -1, r²SCAN+rVV10 has another shape or spin than HSE06, and rev-vdW-DF2 starts from that. At the charge 0 the same atoms were 0.7 eV lower as another defect, in HSE06, which isn't counted. At the charge -1 the same atoms were 0.2 eV lower as another defect, in r²SCAN+rVV10's rough search, which isn't counted. In HSE06 the charge -1 is never the lowest (negative U).", "HSE06": 0.84, "screened hybrid": 0.63, "r²SCAN+rVV10": 0.45, "rev-vdW-DF2": 0.9}, {"member": "NO_Se", "note": "HSE06's gap is 2.85 eV.", "HSE06": -0.52, "screened hybrid": -0.51, "r²SCAN+rVV10": -0.52, "rev-vdW-DF2": -0.24}, {"member": "O₂_Se", "note": "HSE06's gap is 2.85 eV. The defect overlaps its images, so this value depends on the cell's size. In r²SCAN+rVV10 it moves by +0.18 eV from Γ to the zone's boundary.", "HSE06": 1.49, "screened hybrid": 1.54, "r²SCAN+rVV10": 1.34}, {"member": "SH_Se", "note": "HSE06's gap is 2.85 eV. In HSE06 the charge 0 is never the lowest (negative U).", "HSE06": -0.1, "screened hybrid": -0.1, "r²SCAN+rVV10": -0.16, "rev-vdW-DF2": 0.03}]}]}